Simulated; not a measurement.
{"formula": "MgF2", "space_group": "P4_2/mnm", "property": "the band gap as a Kohn–Sham gap plus an explicit derivative discontinuity", "method": {"name": "the GLLB-SC potential, starting from the crystal as relaxed in r²SCAN", "program": "GPAW 26.7.0", "run_in": "GLLB-SC", "in_general": "Kuisma and colleagues' potential (2010) models exact exchange, and jumps when an electron is added. It runs self-consistently on the ground state's structure, in any antiferromagnetic order, without spin–orbit coupling. Against measured gaps (Tran and Blaha's list, 2017), at measured cells, ours err by 0.35 eV without bias for 29 common s–p semiconductors. They average 0.8 eV too high for 19 wide-gap insulators, and 0.9 too low for four copper(I) compounds. GPAW gives the levels and the discontinuity, and our own scripts find the band edges. Any check in JDFTx uses pseudopotentials from an atomic solver of our own, since it can't read GPAW's files."}, "values": {"band_gap_in_GLLB-SC_in_eV": 12.72, "excess_of_the_least_direct_gap_over_the_band_gap_in_GLLB-SC_in_eV": 0}, "structure": {"cell": {"a": 4.622, "c": 3.047}, "sites": [["Mg", "2a", 0, 0, 0], ["F", "4f", 0.3029, 0.3029, 0]], "relaxed_in": "r²SCAN", "starting_structure": "a measured one from the Crystallography Open Database"}, "notes_on_the_results": {"notes": ["Band gap in GLLB-SC, by GPAW, on the structure that r²SCAN gave: 12.72 eV, direct, at Γ.", "The Kohn–Sham levels lie 9.17 eV apart, and the derivative discontinuity raises the empty ones by 3.55 eV.", "Band gap in r²SCAN itself, by our DFT code in the ground state: 8.07 eV, direct, at Γ."]}, "run_times": {"this_calculation": ["GPAW, GLLB-SC ground state and band-edge search (6 atoms, 128 k-points): 31 s on 16 vCPUs (AMD EPYC)."]}}